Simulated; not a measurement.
{"property": "the formation energy and dipole of a step, from a vicinal face", "crystal": "WSi₂, in the C11b structure", "terrace": "(110)", "step": "the step along [001]", "vicinal_face": "(530)", "PBEsol_sizes_ang": {"terraces' width": 9.06, "step's period": 7.82, "step's height": 2.27}, "series": ["The step along [001] on WSi₂(110), by the terraces' width", "The step along [001] between (110) terraces, on the (530) faces of C11b crystals, by the crystal"], "method": "Plane-wave PAW DFT in VASP 6.6.1, in r²SCAN+rVV10, PBEsol, RPBE and LDA, with the datasets Si and W_sv (made for PBE), a cutoff of 400 eV and 0.3 eV of first-order Methfessel–Paxton smearing, from which the energies are extrapolated to none. In rVV10, b is 11.95. PBEsol relaxed the atoms, keeping their symmetry, until no force passed 0.006 eV/Å, with rough real-space projectors and 12 k-points in the whole zone. Each method's energy is a single point on that structure, stretched to the method's own bulk lattice, on 60 k-points in PBEsol and as dense a mesh in the others. Each slab's energy includes a small correction for the truncation of its Ewald sum. The runs have no spin. There is no spin–orbit, zero-point or thermal term. No reconstruction was tried, though some real faces and edges have one.", "definitions": "A vicinal face is a regular staircase of terraces and steps, each one layer high. The step's energy is the face's energy less that of its terraces, for each period or length of step, so it includes the steps' interaction at this spacing. The terraces' part is read from a straight line through the energies of relaxed flat slabs of 4 to 11 layers, whose single points have 625 k-points, at as many W atoms for the area projected on the terrace. That fit, and the mean that gives the terrace's work function, weight the thicker slabs more. No edge with partly filled rows or swapped atoms was tried. The dipole is the fall in the work function from the flat terrace's, times the face's area for each period of step and the vacuum's permittivity, and is positive with its positive end outward. Each slab was cut from the bulk crystal with a centre of inversion, so that its two faces are alike, and no atom is held. Lengths are in Å, and atoms are listed from the outermost in. Neighbours are those within 3.13 Å as cut. An atom's move and the mean change in its distances to them are from the slab as cut. Its d centre is the mean energy of its filled d states, relative to the Fermi level.", "known_errors": "This method missed our check against 13 measured step energies, some of which are free energies at high temperature. r²SCAN+rVV10's median error was 17% (PBEsol 11%, LDA 14%, RPBE 41%), within our mark of 20%, but only 61% of clearly different pairs came in the right order, where we asked for 80%. Its eight values on Cu, Ag, Pt and Pb were all within 20%, and two on TiN(100) within 31%. On Nb(110) it was five times the measured value, whose surface probably held oxygen. Its dipoles were 28% under the measured one on Cu(111), and 76% under on Pt(111). In PBEsol tests, steps' energies on Cu(111), Cu(100), Ru(0001), Mo(110) and Ir(111) stayed within ±1.5% in slabs 16 to 24 Å thick. Al's were up to 17% higher at 18 Å than at 24 Å with a denser k-mesh and wider smearing, and their dipoles were up to 3.5 times as large, or of the other sign. From 24 to 36 Å, four of Al's then stayed within ±3%, though their dipoles still moved by 10 to 28%. One on Ir(110) varied by ±9% from 18 to 30 Å, one on Pb(100) by ±10% from 18 to 24 Å, and one on Pb(111) by ±13% from 18 to 36 Å. On wide terraces of Cu and Ag, a k-mesh 1.7 times as dense each way moved them by 1 to 3%. Relaxing in each method moved those on Cu, Ru, Mo and TiN(100) by at most 0.5%. None of 13 steps found a lower structure when shaken in a cell twice as long.", "step_energy_meV_per_period": {"r²SCAN+rVV10": 1121, "PBEsol": 1123, "RPBE": 867, "LDA": 1153}, "step_energy_meV_per_ang": {"r²SCAN+rVV10": 143.8, "PBEsol": 143.6, "RPBE": 109.8, "LDA": 147.9}, "agreement": "The methods agree on its sign, and their range is 27% of their mean.", "changes_in_PBEsol's_energy_per_period_in_numerical_checks": {"a slab about 13 Å thick in place of 18": "+44 meV (4%)", "a k-mesh about 1.25 times as coarse each way": "-1 meV (0%)", "the two flat slabs of the nearest thicknesses in place of the line through all": "-22 meV (2%)"}, "trial_with_spin": "In r²SCAN+rVV10, on the relaxation's k-mesh and begun with 1 μB on each transition-metal atom, the thinner slab kept no moment over 0.05 μB.", "vicinal_face's_surface_energy_J_per_m2": {"r²SCAN+rVV10": 2.879, "PBEsol": 2.726, "RPBE": 2.254, "LDA": 2.789}, "vicinal_face's_work_function_eV": {"r²SCAN+rVV10": 4.65, "PBEsol": 4.63, "RPBE": 4.44, "LDA": 4.8}, "step_dipole_debye_per_period": {"r²SCAN+rVV10": -0.676, "PBEsol": -0.481, "RPBE": -0.527, "LDA": -0.467}, "change_in_PBEsol's_dipole_on_the_thinner_slab": "-0.005 debye (1%)", "in_PBEsol": {"missing_neighbours_per_period_beyond_the_terraces'": 6.0, "fall_in_the_step's_energy_by_relaxation_meV_per_period": 162, "slab": {"face": "(530)", "atoms": {"W": 32, "Si": 64}, "thickness_in_the_terrace's_layers": 8.0, "cell_ang": [[7.819, 0.0, 0.0], [3.909, 9.343, 0.0], [0.0, 0.0, 29.0]], "upper_face's_atoms_that_lack_neighbours": ["Si at 3.32 5.92 23.03; 6 neighbours; moved by +0.06 -0.12 +0.01; bonds -0.1%", "Si at 8.41 5.92 23.03; 6 neighbours; moved by -0.06 -0.12 +0.01; bonds -0.1%", "W at 5.86 6.00 22.84; 6 neighbours; moved by +0.00 -0.04 -0.18; bonds -3.4%; d centre -2.21 eV", "Si at 7.14 3.84 22.41; 8 neighbours; moved by -0.03 -0.01 -0.05; bonds -1.0%", "Si at 4.59 3.84 22.41; 8 neighbours; moved by +0.03 -0.01 -0.05; bonds -1.0%", "W at 1.95 3.85 22.33; 8 neighbours; moved by +0.00 +0.00 -0.14; bonds -1.4%; d centre -2.38 eV", "Si at 3.22 1.62 21.92; 8 neighbours; moved by -0.04 -0.03 +0.00; bonds +0.1%", "Si at 8.51 1.62 21.92; 8 neighbours; moved by +0.04 -0.03 +0.00; bonds +0.1%", "W at 5.86 1.69 21.78; 8 neighbours; moved by +0.00 +0.04 -0.14; bonds -1.4%; d centre -2.37 eV", "Si at 11.04 8.80 21.46; 8 neighbours; moved by -0.04 +0.01 +0.09; bonds +0.5%", "Si at 8.51 8.80 21.46; 8 neighbours; moved by +0.04 +0.01 +0.09; bonds +0.5%", "W at 5.86 8.76 21.32; 8 neighbours; moved by +0.00 -0.03 -0.05; bonds -0.8%; d centre -2.40 eV"]}}, "terrace's_surface_energy_J_per_m2": {"r²SCAN+rVV10": 2.713, "PBEsol": 2.556, "RPBE": 2.132, "LDA": 2.613}, "terrace's_work_function_eV": {"r²SCAN+rVV10": 4.3, "PBEsol": 4.38, "RPBE": 4.17, "LDA": 4.56}, "bulk_lattices_ang": {"r²SCAN+rVV10": {"a": 3.209, "c": 7.799}, "PBEsol": {"a": 3.204, "c": 7.819}, "RPBE": {"a": 3.242, "c": 7.893}, "LDA": {"a": 3.194, "c": 7.792}}, "run_times": ["r²SCAN+rVV10 fit of a bulk lattice, in VASP (3 atoms): 1,597 s on 16 vCPUs (AMD EPYC).", "PBEsol fit of a bulk lattice, in VASP (3 atoms): 336 s on 16 vCPUs (AMD EPYC).", "RPBE fit of a bulk lattice, in VASP (3 atoms): 430 s on 16 vCPUs (AMD EPYC).", "LDA fit of a bulk lattice, in VASP (3 atoms): 586 s on 16 vCPUs (Intel Xeon).", "PBEsol relaxation of a slab, in VASP, 3 runs (33 to 96 atoms): 1,141 to 2,373 s each on 32 vCPUs (AMD EPYC).", "r²SCAN+rVV10 single point of a slab, in VASP, 3 runs (33 to 96 atoms): 772 to 5,598 s each on 32 vCPUs (AMD EPYC, Intel Xeon).", "PBEsol relaxation of a slab, in VASP, 7 runs (12 to 30 atoms): 367 to 2,693 s each on 16 vCPUs (AMD EPYC).", "r²SCAN+rVV10 single point of a slab, in VASP, 7 runs (12 to 30 atoms): 937 to 8,452 s each on 16 vCPUs (AMD EPYC, Intel Xeon).", "PBEsol single point of a slab, in VASP, 4 runs (33 to 96 atoms): 1,303 to 2,784 s each on 32 vCPUs (AMD EPYC).", "PBEsol single point of a slab, in VASP, 7 runs (12 to 30 atoms): 338 to 1,881 s each on 16 vCPUs (AMD EPYC).", "RPBE single point of a slab, in VASP, 2 runs (33 to 96 atoms): 1,084 to 3,666 s each on 32 vCPUs (Intel Xeon).", "RPBE single point of a slab, in VASP, 7 runs (12 to 30 atoms): 368 to 2,678 s each on 16 vCPUs (AMD EPYC, Intel Xeon).", "LDA single point of a slab, in VASP, 2 runs (33 to 96 atoms): 1,688 to 2,120 s each on 32 vCPUs (AMD EPYC).", "LDA single point of a slab, in VASP, 7 runs (12 to 30 atoms): 410 to 2,634 s each on 16 vCPUs (AMD EPYC)."]}